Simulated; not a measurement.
{"step": "SiH3Cl* → SiH2Cl* + H*", "face": "Mo(110)", "about": "Part of a network of reactions for the thermal atomic layer deposition of Mo on itself. The slab was cut from the crystal at rev-vdW-DF2's lattice (a = 3.149 Å), and is 6.7 Å thick, with its lowest 50% of atoms held. In rev-vdW-DF2's tests of this slab with Cl, CO and an adatom, a finer k-mesh than the energies' moved an energy of adsorption by up to 0.03 eV (1.5%), a wider cell (where the site was the same) by 0.02 eV (0.8%), and more held layers by 0.02 eV (0.9%), where the percentages are of those energies' mean size. ", "method": "Plane-wave PAW DFT in our DFT code. rev-vdW-DF2 made the structures and vibrations, from starts that learned potentials proposed, and r²SCAN+rVV10, optB88-vdW and RPBE are single points on those structures. optB88-vdW is close kin to rev-vdW-DF2, so their agreement shows little, and RPBE has no dispersion, so it binds large fragments too weakly. A star marks what is adsorbed. Each fragment is alone in its cell on a clean face, where a film that grows is crowded and rough. Energies are electronic, with no zero-point energy unless they say so. The slab is Mo64, with its lowest 32 atoms held, in a cell of 1.12 nm² by 22.5 Å, with a dipole correction. Its k-mesh is 2×2 shifted for structures and 3×3 for energies, which are extrapolated from a Gaussian smearing of 0.2 eV. Each energy had a search for lower electronic states. rev-vdW-DF2's also tested for a magnet, and the other methods have spin only where it found one. Wavenumbers are with the slab held still, so by the reduced mass the stretch of a bond to one of its atoms is too low, by up to about half where that atom is much the lighter. Reactants and products are each at their lowest found, and apart, from runs that aren't among those timed here. For a metal complex that any cycle doses, a whole silane, H2, O2, O3 and N2O, that is only among the forms in which it lands from the gas. Free molecules and solids were relaxed in rev-vdW-DF2 too, in cells and meshes of their own, and each method has one cutoff for them and the slab. Atoms count as bonded within 1.22 times the sum of their covalent radii plus 0.1 Å, and hollows of different stacking aren't told apart.", "search": "The learned potential PET-MAD began 18 scans and 40 guesses with the bonds half made, and refined the lowest, which it also tried at 24 other places. Another learned potential climbed from 32 copies of the lowest tops. DFT tried 1 of the lowest paths, and a lower one may exist. Moves between sites and conformers are taken to be faster than the step. One calculator jumped between all these structures, which is the likely cause of any warning on its trajectory's energy.", "known_errors": ["Against 15 barriers of small molecules on Ru, Rh, Ir and NiAl, derived from measurements (three are those of functionals that match molecular beams, one of them RPBE), the mean absolute error was 0.41 eV (46% of the mean size) in rev-vdW-DF2, 0.50 (55%) in r²SCAN+rVV10, 0.35 (39%) in optB88-vdW and 0.16 (18%) in RPBE. On average rev-vdW-DF2 put the 7 from the gas 0.56 eV (77%) too low, the 5 splittings on the surface 0.29 eV (31%) too low and the 3 recombinations 0.28 eV (22%) too high. In rev-vdW-DF2, 29 differences between them of over 0.2 eV (0.87 on average) were 58% off, and 86% had the right sign. So rev-vdW-DF2 missed our pass mark (0.2 eV and 25%, with differences under 50% off and 85% right in sign). RPBE met it. Trends between faces are barely tested. No measured case had a halogen, a precursor or a large ligand, or was on Mo or a silicide.", "A random 162 steps were searched again on PET-MAD alone, about three times as hard and from another seed. In rev-vdW-DF2 its top was over 0.1 eV lower (about 14% of a typical barrier) in 24, and that much higher in 11. Only 10 of the lower ones were converged saddles that lead to the products, and those were at most 0.5 eV lower.", "As a test of the program alone, VASP made r²SCAN+rVV10 single points on the same structures for 1099 steps of smaller fragments without spin. Its barriers differed from our DFT code's by a mean 0.004 eV (0.6% of their mean size), and by at most 0.03."], "outcome": "On the lowest proposed path DFT found no saddle, and its start relaxed straight to the products. The top is no stationary point: DFT relaxed it with its reacting coordinates held where PET-MAD's path was highest, and with springs on any other bond within the adsorbate that was about to part.", "top_above_the_reactants_eV": {"rev-vdW-DF2": 0.05, "r²SCAN+rVV10": 0.09, "optB88-vdW": 0.01, "RPBE": 0.2, "range": "0.19 eV, of values near zero (0.08 eV without RPBE)"}, "top_above_the_free_molecule_eV": {"rev-vdW-DF2": -2.47, "r²SCAN+rVV10": -2.75, "optB88-vdW": -2.32, "RPBE": -1.62, "range": "1.13 eV, 49% of their mean size (0.43 eV without RPBE)", "signs": "agree"}, "reaction_energy_eV": {"rev-vdW-DF2": -0.4, "r²SCAN+rVV10": -0.43, "optB88-vdW": -0.39, "RPBE": -0.41, "range": "0.04 eV, 10% of their mean size (0.04 eV without RPBE)", "signs": "agree"}, "rates": {"about": "By transition-state theory, at kT/h over the highest in free energy of the top and the two sides, with no tunnelling, diffusion or count of equivalent paths. Where two fragments meet, a constant is per site, and is to be multiplied by both coverages. The adsorbate's atoms vibrate harmonically on a rigid slab, with imaginary modes and those under 50 cm⁻¹ raised to that, which understates the entropy of what is loosely bound.", "°C": [200, 300, 400], "forward": {"rev-vdW-DF2_zero_point_change_to_the_top_eV": -0.02, "rev-vdW-DF2_prefactor_over_the_top_at_300_°C_per_s": "4.6e+12", "log10_rate_constant_per_s": {"rev-vdW-DF2": [12.3, 12.4, 12.5], "r²SCAN+rVV10": [11.8, 12.0, 12.1], "optB88-vdW": [12.7, 12.8, 12.8], "RPBE": [10.7, 11.1, 11.4], "range": [2.0, 1.7, 1.4], "range_without_RPBE": [0.9, 0.8, 0.7]}}, "backward": {"rev-vdW-DF2_zero_point_change_to_the_top_eV": 0.03, "rev-vdW-DF2_prefactor_over_the_top_at_300_°C_per_s": "2.8e+12", "log10_rate_constant_per_s": {"rev-vdW-DF2": [7.3, 8.2, 8.9], "r²SCAN+rVV10": [6.5, 7.6, 8.3], "optB88-vdW": [7.8, 8.6, 9.2], "RPBE": [5.6, 6.9, 7.7], "range": [2.2, 1.7, 1.5], "range_without_RPBE": [1.3, 1.0, 0.9]}}, "from_the_gas": {"about": "Of an ideal gas that is trapped at every collision, and then either leaves or takes this step, on 15 sites a nm².", "collisions_per_site_and_s_at_10_Pa": [9900.0, 9000.0, 8300.0], "log10_chance_per_collision": {"rev-vdW-DF2": [0.0, 0.0, 0.0], "r²SCAN+rVV10": [0.0, 0.0, 0.0], "optB88-vdW": [0.0, 0.0, 0.0], "RPBE": [0.0, 0.0, 0.0], "range": [0.0, 0.0, 0.0], "range_without_RPBE": [0.0, 0.0, 0.0]}}}, "in_rev-vdW-DF2": {"apart": {"SiH3Cl*": "Si to 3 Mo; H to 1 Mo (×3)", "H*": "H to 3 Mo", "SiH2Cl*": "Si to 3 Mo; H to 1 Mo (×2)"}, "along_the_path": {"top": {"eV_against_the_top_on_the_structures_mesh": 0.0, "parting_Si1–H3_Å": 1.85, "bonded": "Si to 3 Mo; H to 1 Mo (×2); Cl to 1 Mo"}, "after": {"eV_against_the_top_on_the_structures_mesh": -0.3, "parting_Si1–H3_Å": 2.89, "bonded": "Si to 3 Mo; H to 3 Mo; H to 1 Mo; Cl to 1 Mo"}}, "at_the_top": {"bonds_to_the_slab_Å": {"Si1–Mo(s)": [2.46, 2.53, 3.1], "H3–Mo(s)": [1.83], "H4–Mo(s)": [1.86], "Cl5–Mo(s)": [2.58]}, "own_bonds_Å": {"Si1–H2": 1.49, "Si1–H3": 1.85, "Si1–H4": 1.71, "Si1–Cl5": 2.25}, "bader_charge_e": -0.74, "bader_charges_e": {"Si1": 1.53, "H2": -0.62, "H3": -0.42, "H4": -0.53, "Cl5": -0.69}, "work_function_eV": {"clean": 4.84, "with_it": 4.74}, "d_band_centre_of_the_bonded_atoms_when_clean_eV": -0.21, "largest_move_of_a_slab_atom_Å": 0.1, "wavenumbers_cm-1": "192i 71 90 167 242 298 344 477 564 629 704 1070 1439 1527 2138", "structure_Å": "Si1 0.00 0.00 2.08; H2 -0.48 -0.32 3.45; H3 0.99 -1.51 1.66; H4 -0.87 1.46 1.91; Cl5 1.96 0.97 2.63; Mo(s) 1.98 1.27 0.06; Mo(s) 0.15 -1.36 0.04; Mo(s) -0.82 1.29 0.06"}}, "doubts": ["Some of these results are doubtful; see the notes after them."], "notes_on_the_results": {"doubts": ["On PET-MAD the molecule broke as it landed in 38 of 40 tries, so it probably also has a faster way to split than this one."]}, "run_times": ["a search for a fragment's poses with the learned potential PET-MAD (69 atoms): 214 s on 16 vCPUs (AMD EPYC).", "a search for a step's saddles with the learned potential PET-MAD (69 atoms): 375 s on 16 vCPUs (AMD EPYC).", "rev-vdW-DF2 search for a saddle and its ends in our DFT code, with the learned potential PET-MAD choosing the steps, 2 runs (69 atoms): 258 to 510 s each on 16 vCPUs (AMD EPYC).", "rev-vdW-DF2 relaxation of a slab in our DFT code (64 atoms): 29 s on 16 vCPUs (AMD EPYC).", "rev-vdW-DF2 single point on a slab in our DFT code, with a search for lower electronic states, 3 runs (64 to 69 atoms): 19 to 242 s each on 16 vCPUs (AMD EPYC).", "r²SCAN+rVV10 single point on a slab in our DFT code, with a search for lower electronic states, 2 runs (64 to 69 atoms): 104 to 123 s each on 16 vCPUs (AMD EPYC).", "optB88-vdW single point on a slab in our DFT code, with a search for lower electronic states, 2 runs (64 to 69 atoms): 37 to 45 s each on 16 vCPUs (AMD EPYC).", "RPBE single point on a slab in our DFT code, with a search for lower electronic states, 2 runs (64 to 69 atoms): 30 to 32 s each on 16 vCPUs (AMD EPYC).", "searches for saddles and their ends with a learned potential, and not DFT (69 atoms): 24 s on one shared H100.", "rev-vdW-DF2 force constants of an adsorbate by finite differences in our DFT code (69 atoms): 310 s on 16 vCPUs (AMD EPYC)."]}